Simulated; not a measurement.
{"series": "on α-cristobalite SiO₂(101) with 4.9 single silanols per nm²: first ZrCl₄ binds at O–H and loses Cl as HCl; then H₂O replaces the grafted group's Cl with OH, releasing HCl (three times); and in this step TiL₄ binds at the grafted group's O–H and loses L as HL", "what_changes": "the ligand L", "about": "These values are gathered from the members' own records, and the series may have further members that aren't given here. A pair of members is compared in the methods that have both. The methods disagree on it if two put it in opposite orders, each by more than any stated margin, and it's otherwise too close to tell if one is within that margin. Signs are counted likewise. A percentage is null where the mean size is within the margin. Agreement between methods doesn't show that they're right.", "quantities": [{"quantity": "the barrier from the lowest earlier minimum on the surface to the saddle, in eV", "methods_and_checks": ["Plane-wave PAW DFT on slabs in VASP 6.6.1, with no zero-point terms. A learned potential proposed the structures, r²SCAN+rVV10 converged them, and any other method is a single point on those. This sort of step missed our check against measurements. Against 4 measured apparent activation energies, of silanes with silica's OH and of water with Al–CH₃, with zero-point terms added, r²SCAN+rVV10 was off by 0.27 eV on average (31% of their mean size), and too low in 2. On the same structures the error was 0.26 eV (30%) in HSE06-D3(BJ), 0.28 eV (33%) in rev-vdW-DF2, 0.48 eV (56%) in RPBE. Of 5 differences over 0.3 eV between those cases, r²SCAN+rVV10 had the right sign in 3, and was off by 0.45 eV (55%) on average. One reference was measured in supercritical CO₂, and one is our slope through two measured rates. No barrier of a metal precursor, or on a nitride, was checked. As a rough test of energies, one molecule's ligand exchanges in r²SCAN+rVV10 released this share of a whole cycle's measured heat, which includes the film's condensation: 72% for Al₂O₃. These checks, and any counts of repeated searches, are from calculations in our DFT code, another code. On our DFT code's structures for 81 cases, VASP's barriers and energies differed from that code's by a mean 0.016 eV in r²SCAN+rVV10 (1.4% of their mean size), by 0.009 eV or less in HSE06-D3(BJ) and RPBE (under 1%), and by 0.031 eV in rev-vdW-DF2 (3%). In the 38 quickest of 64 cases that were repeated whole, r²SCAN+rVV10's values differed by a median 0.013 eV (1%). But three of those searches ended with another path or site, and had values up to fourfold, or 1.5 eV, apart. RPBE has no dispersion term, so can put a state that dispersion binds, as it does a large adsorbed molecule, far too high. The methods' agreement is therefore also counted without it."], "members": [{"member": "Cl", "note": "Its own record lists a doubt. Its largest rise ends at a product far above its lowest. In such a lowest product the bridging O usually keeps an H, and the graft can gain a further bond to the surface, which the value includes.", "r²SCAN+rVV10": 1.12, "HSE06-D3(BJ)": 1.23, "rev-vdW-DF2": 1.11, "RPBE": 1.1}, {"member": "OMe (monomer)", "note": "Its own record lists a doubt. Its largest rise ends at a product far above its lowest. In such a lowest product the bridging O usually keeps an H, and the graft can gain a further bond to the surface, which the value includes.", "r²SCAN+rVV10": 0.86, "HSE06-D3(BJ)": 0.84, "rev-vdW-DF2": 0.79, "RPBE": 0.66}], "agreement": {"margin": 0.03, "all methods but RPBE": {"on_each_member's_sign": {"agree": 2, "disagree": 0}, "on_each_pair's_order": {"agree": 1, "disagree": 0}}, "all methods": {"on_each_member's_sign": {"agree": 2, "disagree": 0}, "on_each_pair's_order": {"agree": 1, "disagree": 0}}, "HSE06-D3(BJ) against r²SCAN+rVV10": {"on_each_member's_sign": {"agree": 2, "disagree": 0}, "on_each_pair's_order": {"agree": 1, "disagree": 0}, "mean_difference": 0.045, "mean_absolute_difference_as_percent_of_the_mean_size": 6.6, "mean_absolute_difference_in_changes_between_members_as_percent_of_their_mean_size": 50.0}, "rev-vdW-DF2 against r²SCAN+rVV10": {"on_each_member's_sign": {"agree": 2, "disagree": 0}, "on_each_pair's_order": {"agree": 1, "disagree": 0}, "mean_difference": -0.04, "mean_absolute_difference_as_percent_of_the_mean_size": 4.0, "mean_absolute_difference_in_changes_between_members_as_percent_of_their_mean_size": 23.1}, "RPBE against r²SCAN+rVV10": {"on_each_member's_sign": {"agree": 2, "disagree": 0}, "on_each_pair's_order": {"agree": 1, "disagree": 0}, "mean_difference": -0.11, "mean_absolute_difference_as_percent_of_the_mean_size": 11.1, "mean_absolute_difference_in_changes_between_members_as_percent_of_their_mean_size": 69.2}}}, {"quantity": "the largest rise on the whole way from the reactants to the products, any desorption included, in eV", "methods_and_checks": ["Plane-wave PAW DFT on slabs in VASP 6.6.1, with no zero-point terms. A learned potential proposed the structures, r²SCAN+rVV10 converged them, and any other method is a single point on those. This sort of step missed our check against measurements. Against 4 measured apparent activation energies, of silanes with silica's OH and of water with Al–CH₃, with zero-point terms added, r²SCAN+rVV10 was off by 0.27 eV on average (31% of their mean size), and too low in 2. On the same structures the error was 0.26 eV (30%) in HSE06-D3(BJ), 0.28 eV (33%) in rev-vdW-DF2, 0.48 eV (56%) in RPBE. Of 5 differences over 0.3 eV between those cases, r²SCAN+rVV10 had the right sign in 3, and was off by 0.45 eV (55%) on average. One reference was measured in supercritical CO₂, and one is our slope through two measured rates. No barrier of a metal precursor, or on a nitride, was checked. As a rough test of energies, one molecule's ligand exchanges in r²SCAN+rVV10 released this share of a whole cycle's measured heat, which includes the film's condensation: 72% for Al₂O₃. These checks, and any counts of repeated searches, are from calculations in our DFT code, another code. On our DFT code's structures for 81 cases, VASP's barriers and energies differed from that code's by a mean 0.016 eV in r²SCAN+rVV10 (1.4% of their mean size), by 0.009 eV or less in HSE06-D3(BJ) and RPBE (under 1%), and by 0.031 eV in rev-vdW-DF2 (3%). In the 38 quickest of 64 cases that were repeated whole, r²SCAN+rVV10's values differed by a median 0.013 eV (1%). But three of those searches ended with another path or site, and had values up to fourfold, or 1.5 eV, apart. RPBE has no dispersion term, so can put a state that dispersion binds, as it does a large adsorbed molecule, far too high. The methods' agreement is therefore also counted without it."], "members": [{"member": "Cl", "note": "Its own record lists a doubt. Its largest rise ends at a product far above its lowest. In such a lowest product the bridging O usually keeps an H, and the graft can gain a further bond to the surface, which the value includes.", "r²SCAN+rVV10": 1.22, "HSE06-D3(BJ)": 1.24, "rev-vdW-DF2": 1.18, "RPBE": 1.1}, {"member": "OMe (monomer)", "note": "Its own record lists a doubt. Its largest rise ends at a product far above its lowest. In such a lowest product the bridging O usually keeps an H, and the graft can gain a further bond to the surface, which the value includes.", "r²SCAN+rVV10": 1.33, "HSE06-D3(BJ)": 1.14, "rev-vdW-DF2": 1.17, "RPBE": 0.66}], "agreement": {"margin": 0.03, "all methods but RPBE": {"on_each_member's_sign": {"agree": 2, "disagree": 0}, "on_each_pair's_order": {"agree": 0, "disagree": 1}}, "all methods": {"on_each_member's_sign": {"agree": 2, "disagree": 0}, "on_each_pair's_order": {"agree": 0, "disagree": 1}}, "HSE06-D3(BJ) against r²SCAN+rVV10": {"on_each_member's_sign": {"agree": 2, "disagree": 0}, "on_each_pair's_order": {"agree": 0, "disagree": 1}, "mean_difference": -0.085, "mean_absolute_difference_as_percent_of_the_mean_size": 8.2, "mean_absolute_difference_in_changes_between_members_as_percent_of_their_mean_size": 190.9}, "rev-vdW-DF2 against r²SCAN+rVV10": {"on_each_member's_sign": {"agree": 2, "disagree": 0}, "on_each_pair's_order": {"agree": 0, "disagree": 0, "too_close_to_tell": 1}, "mean_difference": -0.1, "mean_absolute_difference_as_percent_of_the_mean_size": 7.8, "mean_absolute_difference_in_changes_between_members_as_percent_of_their_mean_size": 109.1}, "RPBE against r²SCAN+rVV10": {"on_each_member's_sign": {"agree": 2, "disagree": 0}, "on_each_pair's_order": {"agree": 0, "disagree": 1}, "mean_difference": -0.395, "mean_absolute_difference_as_percent_of_the_mean_size": 31.0, "mean_absolute_difference_in_changes_between_members_as_percent_of_their_mean_size": 500.0}}}, {"quantity": "the saddle's energy from the gas, in eV", "methods_and_checks": ["Plane-wave PAW DFT on slabs in VASP 6.6.1, with no zero-point terms. A learned potential proposed the structures, r²SCAN+rVV10 converged them, and any other method is a single point on those. This sort of step missed our check against measurements. Against 4 measured apparent activation energies, of silanes with silica's OH and of water with Al–CH₃, with zero-point terms added, r²SCAN+rVV10 was off by 0.27 eV on average (31% of their mean size), and too low in 2. On the same structures the error was 0.26 eV (30%) in HSE06-D3(BJ), 0.28 eV (33%) in rev-vdW-DF2, 0.48 eV (56%) in RPBE. Of 5 differences over 0.3 eV between those cases, r²SCAN+rVV10 had the right sign in 3, and was off by 0.45 eV (55%) on average. One reference was measured in supercritical CO₂, and one is our slope through two measured rates. No barrier of a metal precursor, or on a nitride, was checked. As a rough test of energies, one molecule's ligand exchanges in r²SCAN+rVV10 released this share of a whole cycle's measured heat, which includes the film's condensation: 72% for Al₂O₃. These checks, and any counts of repeated searches, are from calculations in our DFT code, another code. On our DFT code's structures for 81 cases, VASP's barriers and energies differed from that code's by a mean 0.016 eV in r²SCAN+rVV10 (1.4% of their mean size), by 0.009 eV or less in HSE06-D3(BJ) and RPBE (under 1%), and by 0.031 eV in rev-vdW-DF2 (3%). In the 38 quickest of 64 cases that were repeated whole, r²SCAN+rVV10's values differed by a median 0.013 eV (1%). But three of those searches ended with another path or site, and had values up to fourfold, or 1.5 eV, apart. RPBE has no dispersion term, so can put a state that dispersion binds, as it does a large adsorbed molecule, far too high. The methods' agreement is therefore also counted without it."], "members": [{"member": "Cl", "note": "Its own record lists a doubt. Its largest rise ends at a product far above its lowest. In such a lowest product the bridging O usually keeps an H, and the graft can gain a further bond to the surface, which the value includes.", "r²SCAN+rVV10": -0.4, "HSE06-D3(BJ)": -0.33, "rev-vdW-DF2": -0.23, "RPBE": 0.77}, {"member": "OMe (monomer)", "note": "Its own record lists a doubt. Its largest rise ends at a product far above its lowest. In such a lowest product the bridging O usually keeps an H, and the graft can gain a further bond to the surface, which the value includes.", "r²SCAN+rVV10": -1.31, "HSE06-D3(BJ)": -1.13, "rev-vdW-DF2": -1.11, "RPBE": 0.21}], "agreement": {"margin": 0.03, "all methods but RPBE": {"on_each_member's_sign": {"agree": 2, "disagree": 0}, "on_each_pair's_order": {"agree": 1, "disagree": 0}}, "all methods": {"on_each_member's_sign": {"agree": 0, "disagree": 2}, "on_each_pair's_order": {"agree": 1, "disagree": 0}}, "HSE06-D3(BJ) against r²SCAN+rVV10": {"on_each_member's_sign": {"agree": 2, "disagree": 0}, "on_each_pair's_order": {"agree": 1, "disagree": 0}, "mean_difference": 0.125, "mean_absolute_difference_as_percent_of_the_mean_size": 14.6, "mean_absolute_difference_in_changes_between_members_as_percent_of_their_mean_size": 12.1}, "rev-vdW-DF2 against r²SCAN+rVV10": {"on_each_member's_sign": {"agree": 2, "disagree": 0}, "on_each_pair's_order": {"agree": 1, "disagree": 0}, "mean_difference": 0.185, "mean_absolute_difference_as_percent_of_the_mean_size": 21.6, "mean_absolute_difference_in_changes_between_members_as_percent_of_their_mean_size": 3.3}, "RPBE against r²SCAN+rVV10": {"on_each_member's_sign": {"agree": 0, "disagree": 2}, "on_each_pair's_order": {"agree": 1, "disagree": 0}, "mean_difference": 1.34, "mean_absolute_difference_as_percent_of_the_mean_size": 157.3, "mean_absolute_difference_in_changes_between_members_as_percent_of_their_mean_size": 38.5}}}, {"quantity": "the adsorption energy, in eV", "methods_and_checks": ["Plane-wave PAW DFT on slabs in VASP 6.6.1, with no zero-point terms. A learned potential proposed the structures, r²SCAN+rVV10 converged them, and any other method is a single point on those. This sort of step missed our check against measurements. Against 4 measured apparent activation energies, of silanes with silica's OH and of water with Al–CH₃, with zero-point terms added, r²SCAN+rVV10 was off by 0.27 eV on average (31% of their mean size), and too low in 2. On the same structures the error was 0.26 eV (30%) in HSE06-D3(BJ), 0.28 eV (33%) in rev-vdW-DF2, 0.48 eV (56%) in RPBE. Of 5 differences over 0.3 eV between those cases, r²SCAN+rVV10 had the right sign in 3, and was off by 0.45 eV (55%) on average. One reference was measured in supercritical CO₂, and one is our slope through two measured rates. No barrier of a metal precursor, or on a nitride, was checked. As a rough test of energies, one molecule's ligand exchanges in r²SCAN+rVV10 released this share of a whole cycle's measured heat, which includes the film's condensation: 72% for Al₂O₃. These checks, and any counts of repeated searches, are from calculations in our DFT code, another code. On our DFT code's structures for 81 cases, VASP's barriers and energies differed from that code's by a mean 0.016 eV in r²SCAN+rVV10 (1.4% of their mean size), by 0.009 eV or less in HSE06-D3(BJ) and RPBE (under 1%), and by 0.031 eV in rev-vdW-DF2 (3%). In the 38 quickest of 64 cases that were repeated whole, r²SCAN+rVV10's values differed by a median 0.013 eV (1%). But three of those searches ended with another path or site, and had values up to fourfold, or 1.5 eV, apart. RPBE has no dispersion term, so can put a state that dispersion binds, as it does a large adsorbed molecule, far too high. The methods' agreement is therefore also counted without it."], "members": [{"member": "Cl", "note": "Its own record lists a doubt. Its largest rise ends at a product far above its lowest. In such a lowest product the bridging O usually keeps an H, and the graft can gain a further bond to the surface, which the value includes.", "r²SCAN+rVV10": -1.52, "HSE06-D3(BJ)": -1.56, "rev-vdW-DF2": -1.34, "RPBE": -0.33}, {"member": "OMe (monomer)", "note": "Its own record lists a doubt. Its largest rise ends at a product far above its lowest. In such a lowest product the bridging O usually keeps an H, and the graft can gain a further bond to the surface, which the value includes.", "r²SCAN+rVV10": -2.17, "HSE06-D3(BJ)": -1.97, "rev-vdW-DF2": -1.9, "RPBE": -0.45}], "agreement": {"margin": 0.03, "all methods but RPBE": {"on_each_member's_sign": {"agree": 2, "disagree": 0}, "on_each_pair's_order": {"agree": 1, "disagree": 0}}, "all methods": {"on_each_member's_sign": {"agree": 2, "disagree": 0}, "on_each_pair's_order": {"agree": 1, "disagree": 0}}, "HSE06-D3(BJ) against r²SCAN+rVV10": {"on_each_member's_sign": {"agree": 2, "disagree": 0}, "on_each_pair's_order": {"agree": 1, "disagree": 0}, "mean_difference": 0.08, "mean_absolute_difference_as_percent_of_the_mean_size": 6.5, "mean_absolute_difference_in_changes_between_members_as_percent_of_their_mean_size": 36.9}, "rev-vdW-DF2 against r²SCAN+rVV10": {"on_each_member's_sign": {"agree": 2, "disagree": 0}, "on_each_pair's_order": {"agree": 1, "disagree": 0}, "mean_difference": 0.225, "mean_absolute_difference_as_percent_of_the_mean_size": 12.2, "mean_absolute_difference_in_changes_between_members_as_percent_of_their_mean_size": 13.8}, "RPBE against r²SCAN+rVV10": {"on_each_member's_sign": {"agree": 2, "disagree": 0}, "on_each_pair's_order": {"agree": 1, "disagree": 0}, "mean_difference": 1.46, "mean_absolute_difference_as_percent_of_the_mean_size": 78.9, "mean_absolute_difference_in_changes_between_members_as_percent_of_their_mean_size": 81.5}}}, {"quantity": "the reaction energy, in eV", "methods_and_checks": ["Plane-wave PAW DFT on slabs in VASP 6.6.1, with no zero-point terms. A learned potential proposed the structures, r²SCAN+rVV10 converged them, and any other method is a single point on those. This sort of step missed our check against measurements. Against 4 measured apparent activation energies, of silanes with silica's OH and of water with Al–CH₃, with zero-point terms added, r²SCAN+rVV10 was off by 0.27 eV on average (31% of their mean size), and too low in 2. On the same structures the error was 0.26 eV (30%) in HSE06-D3(BJ), 0.28 eV (33%) in rev-vdW-DF2, 0.48 eV (56%) in RPBE. Of 5 differences over 0.3 eV between those cases, r²SCAN+rVV10 had the right sign in 3, and was off by 0.45 eV (55%) on average. One reference was measured in supercritical CO₂, and one is our slope through two measured rates. No barrier of a metal precursor, or on a nitride, was checked. As a rough test of energies, one molecule's ligand exchanges in r²SCAN+rVV10 released this share of a whole cycle's measured heat, which includes the film's condensation: 72% for Al₂O₃. These checks, and any counts of repeated searches, are from calculations in our DFT code, another code. On our DFT code's structures for 81 cases, VASP's barriers and energies differed from that code's by a mean 0.016 eV in r²SCAN+rVV10 (1.4% of their mean size), by 0.009 eV or less in HSE06-D3(BJ) and RPBE (under 1%), and by 0.031 eV in rev-vdW-DF2 (3%). In the 38 quickest of 64 cases that were repeated whole, r²SCAN+rVV10's values differed by a median 0.013 eV (1%). But three of those searches ended with another path or site, and had values up to fourfold, or 1.5 eV, apart. RPBE has no dispersion term, so can put a state that dispersion binds, as it does a large adsorbed molecule, far too high. The methods' agreement is therefore also counted without it."], "members": [{"member": "Cl", "note": "Its own record lists a doubt. Its largest rise ends at a product far above its lowest. In such a lowest product the bridging O usually keeps an H, and the graft can gain a further bond to the surface, which the value includes.", "r²SCAN+rVV10": -0.92, "HSE06-D3(BJ)": -0.98, "rev-vdW-DF2": -0.81, "RPBE": -0.24}, {"member": "OMe (monomer)", "note": "Its own record lists a doubt. Its largest rise ends at a product far above its lowest. In such a lowest product the bridging O usually keeps an H, and the graft can gain a further bond to the surface, which the value includes.", "r²SCAN+rVV10": -1.42, "HSE06-D3(BJ)": -1.43, "rev-vdW-DF2": -1.23, "RPBE": -0.17}], "agreement": {"margin": 0.03, "all methods but RPBE": {"on_each_member's_sign": {"agree": 2, "disagree": 0}, "on_each_pair's_order": {"agree": 1, "disagree": 0}}, "all methods": {"on_each_member's_sign": {"agree": 2, "disagree": 0}, "on_each_pair's_order": {"agree": 0, "disagree": 1}}, "HSE06-D3(BJ) against r²SCAN+rVV10": {"on_each_member's_sign": {"agree": 2, "disagree": 0}, "on_each_pair's_order": {"agree": 1, "disagree": 0}, "mean_difference": -0.035, "mean_absolute_difference_as_percent_of_the_mean_size": 3.0, "mean_absolute_difference_in_changes_between_members_as_percent_of_their_mean_size": 10.0}, "rev-vdW-DF2 against r²SCAN+rVV10": {"on_each_member's_sign": {"agree": 2, "disagree": 0}, "on_each_pair's_order": {"agree": 1, "disagree": 0}, "mean_difference": 0.15, "mean_absolute_difference_as_percent_of_the_mean_size": 12.8, "mean_absolute_difference_in_changes_between_members_as_percent_of_their_mean_size": 16.0}, "RPBE against r²SCAN+rVV10": {"on_each_member's_sign": {"agree": 2, "disagree": 0}, "on_each_pair's_order": {"agree": 0, "disagree": 1}, "mean_difference": 0.965, "mean_absolute_difference_as_percent_of_the_mean_size": 82.5, "mean_absolute_difference_in_changes_between_members_as_percent_of_their_mean_size": 114.0}}}]}